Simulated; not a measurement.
{"formula": "Ge2ON2", "space_group": "Cmc2_1", "property": "relaxed structure and formation energy", "method": {"name": "r²SCAN", "program": "dft", "known_error": "On compounds other than oxides and halides in our tests, it missed measured formation enthalpies by 0.06 eV per atom and volumes by 1.6% on average. Its competing phases and elements may have used any of our builds. Put on one zero, their energies agreed within 0.13 meV per atom in nine of ten, but about one magnetic run in fifty ended in another state."}, "notes": ["The hull is built from a list of measured and predicted phases of these elements, in the same method. Most of those were relaxed by a learned potential and then loosely by DFT, which in a few left the potential's cell as it was.", "A label such as Ge1 counts that element's sites, in the structure's order.", "A crystal with this formula and space group has been made, but this one began from another, predicted structure, and needn't have the same arrangement of atoms.", "The formation energy is relative to diamond Ge, O₂ molecules and N₂ molecules.", "The gap in r²SCAN is typically 20 to 30% too narrow, by our tests."], "caution": "Some of these results are doubtful; see the notes after them.", "values": {"formation_energy_eV_per_atom": -0.626, "energy_above_hull_meV_per_atom": 34, "cohesive_energy_eV_per_atom": 4.66, "band_gap_eV": 3.08, "gap_is_direct": true, "least_direct_gap_eV": 3.08, "density_g_per_cm3": 4.81, "volume_Å3_per_atom": 13.08, "magnetic_order": "none", "dimensions_of_bonding": 3, "is_polar": true, "nearest_neighbours_Å": {"Ge–O": 1.76, "Ge–N": 1.83}, "neighbours": {"Ge1": "2 O at 1.76 Å and 2 N at 1.83 Å [GeO₂N₂ tetrahedron, angles 100 to 114°]", "Ge2": "4 N (3 at 1.83 and 1 at 1.86 Å) [GeN₄ tetrahedron, angles 108 to 114°]", "O": "2 Ge at 1.76 Å (128° apart)", "N1": "3 Ge (2 at 1.83 and 1 at 1.86 Å)", "N2": "3 Ge at 1.83 Å"}, "shortest_distances_of_other_pairs_Å": {"Ge–Ge": 3.06}, "lowest_mixture_of_other_formulas": [{"formula": "Ge3N4", "space_group": "P6_3/m", "share_of_atoms": 0.7, "formation_energy_eV_per_atom": -0.164, "structure_is_from": "the Materials Project"}, {"formula": "GeO2", "space_group": "P4_2/mnm", "share_of_atoms": 0.3, "formation_energy_eV_per_atom": -1.818, "structure_is_from": "the Materials Project"}], "energy_above_that_mixture_meV_per_atom": 34}, "measured": ["Measured: volume 13.68 Å³/atom (diffraction)."], "structure": {"cell": {"a": 3.063, "b": 17.638, "c": 4.841}, "sites": [["Ge", "4a", 0, 0.0574, 0], ["Ge", "4a", 0, 0.2912, 0.3074], ["O", "4a", 0, 0.0337, 0.3534], ["N", "4a", 0, 0.2271, 0.6136], ["N", "4a", 0, 0.3901, 0.4239]], "relaxed_in": "r²SCAN", "before_relaxation": {"source": "a calculated one from the Materials Project", "space_group": "Cmc2_1", "cell": {"a": 3.094, "b": 17.55, "c": 5.11}, "sites": [["Ge", "4a", 0, 0.0574, 0], ["Ge", "4a", 0, 0.2823, 0.4891], ["O", "4a", 0, 0.0311, 0.3378], ["N", "4a", 0, 0.2575, 0.8457], ["N", "4a", 0, 0.3873, 0.4375]]}}, "notes_on_the_results": {"notes": ["DFT reaches this structure both by itself and after a learned potential has taken the relaxation's first steps. No distortion of lower symmetry was looked for, except any that an order of spins or orbitals brings, so the crystal may be unstable against one.", "The crystal's relaxation moved far from the starting structure.", "Through its 2 O and 2 N, Ge1 shares corners with 6 Ge (Ge–N/O–Ge 114 to 128°). Through its 4 N, Ge2 shares corners with 8 Ge (Ge–N–Ge 114 to 123°).", "Another structure of this formula, a measured one (COD 1001224) in space group Cmc2_1 too but with its atoms arranged differently, lies 30 meV per atom below the crystal. That structure has a formation energy of −0.655 eV per atom and 13.8 Å³ per atom, and is listed with 10 atoms in its primitive cell. On its own mesh of k-points, that structure's gap is 3.4 eV in r²SCAN.", "No moments survive from a start with parallel spins.", "The band gap is direct, at Γ."]}, "run_times": {"relaxation_and_ground_state": ["The learned potential PET-MAD, first guess at the structure, which DFT may not use (10 atoms): 11 s on 4 vCPUs (AMD EPYC).", "r²SCAN single point, 3 runs (10 atoms): from 20 s (80 k-points, spin-polarised) to 24 s (336 k-points) on 4 vCPUs (Intel Xeon), summing to 65 s.", "r²SCAN relaxation, 2 runs (10 atoms, 9 steps): 33 s (60 k-points) and 39 s (80 k-points) on 4 vCPUs (Intel Xeon).", "r²SCAN single point with band energies, 2 runs (10 atoms, 80 k-points): 10 s (bands at 4 k-points) and 39 s (bands at 118 k-points) on 4 vCPUs (Intel Xeon).", "Together these used 13 vCPU-minutes."]}}